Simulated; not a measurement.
{"material": "PtSn on Ga₂AsP(001)", "family": "metallic compounds on III–V and II–VI semiconductors", "design": {"semiconductor": "Ga2AsP", "face": "(001)", "contact": "PtSn"}, "name": "PtSn on Ga₂AsP(001)", "semiconductor": "Ga2AsP", "semiconductor_face": "(001)", "contact": "PtSn", "contact_structure": "relaxed from COD 1539840", "contact_space_group": "P6_3/mmc", "spin": "none, so any magnetic order is left out", "terminating_element": null, "segregated_element": null, "method": "Periodic cells of alternating semiconductor and contact, each with two interfaces and its own orientation of the contact, which takes the strain. The learned potential PET-MAD chose each cell's endings and arrangement. Our DFT code then relaxed all but the semiconductor's middle in r²SCAN (PAW, 480 eV). A barrier joins r²SCAN's Fermi level to the bulk's HSE06 band edges through the electrostatic potential in that middle, with spin–orbit coupling in the valence edge. It and the interface energy are means of the cell's two interfaces. The interface energy is against the bulk semiconductor and the strained contact, whose strain energy is the learned potential's, at the chemical potentials given, which are in the middle of any range that is left free, and against the pure element for any added atoms. That with no reservoir has each cell at the potentials that favour it least, of those that the two crystals allow with the difference between the two mixed elements held as given. A relaxation has settled once its forces are under 0.12 eV/Å and the next step promises under 0.03 eV, or once they are under 0.35 eV/Å and two steps have gained under 0.03 eV.", "check_against_measurements": {"summary": "This method failed its comparison with measurements on such contacts. Against 47 published barriers of cleanly laid contacts on III–V crystals, nearly all pure metals and two on an antimony-covered face, it was 0.30 eV off (root mean square), and 0.19 eV too low on average. The difference between two contacts on one crystal was 0.22 eV off, which is worse than the 0.17 eV of predicting none, though the difference between two semiconductors under one metal did beat that. These compounds, the ordered alloys and interface energies are unchecked. So these values are this method's, and aren't known to be a real contact's.", "properties": {}}, "notes": ["arsenic's chemical potential is against its layers as r²SCAN relaxed them, which lie much further apart than in grey arsenic", "every interface is clean and at 0 K; the search lets the outer 3 to 4 Å of each crystal mix, which for a reactive metal can take up most or all of the contact, as that may be only 11 Å thick", "the search is short and can miss the lowest arrangement, and the barriers have no image lowering or band bending", "the k-mesh is shifted to leave out the zone's centre, so states at a band's very edge aren't sampled; a negative barrier means that the Fermi level lies in the band, and its size is rough", "VASP supplied the band edges' small steps from the k-mesh to the true extrema, and the spin–orbit shift", "the two mixed elements' chemical potentials differ as the energies of formation of GaAs and GaP do, or as nearly as the contact allows", "Ga₂AsP is an ordered crystal, which stands for the alloy with equal parts"], "caution": "Some of these results are doubtful; see the notes after them.", "electron_barrier_eV": 1.27, "hole_barrier_eV": 0.54, "hse06_band_gap_eV": 1.81, "interface_energy_J_per_m2": 0.84, "interface_energy_with_no_reservoir_J_per_m2": 1.23, "values_are": "means over the cells", "cells_without_a_result": 0, "barrier_standard_error_eV": 0.11, "barrier_standard_error_is": "from these cells' scatter", "chemical_potentials_against_the_elements_eV": {"Ga": -0.44, "As": -0.44, "P": -0.59, "Pt": -0.67, "Sn": -0.67}, "cells": [{"contact_face": "(10-10)", "contact_strains_percent": [1.5, 0.8], "area_angstrom2": 92.7, "formula": "As24Ga54P24Pt40Sn33", "electron_barrier_eV": 1.15, "hole_barrier_eV": 0.65, "interface_energy_J_per_m2": 0.84, "k_mesh": [6, 2, 1], "largest_force_eV_per_angstrom": 0.06, "relaxation_settled": true, "thickest_mixed_layer_angstrom": 0.2, "contact_atoms": 73, "contact_atoms_over_3.6_angstrom_from_the_semiconductors": 47, "structure_from_the_learned_potential": {"lattice_angstrom": [[3.93, 3.931, 0.0], [-11.791, 11.792, 0.0], [1.858, 2.068, 39.509]], "species": ["Sn", "Sn", "Sn", "Sn", "Sn", "Sn", "Sn", "Sn", "Pt", "Pt", "Pt", "Pt", "Pt", "Pt", "Pt", "Pt", "Ga", "Ga", "Sn", "Ga", "Ga", "Ga", "As", "As", "As", "As", "As", "As", "Ga", "Ga", "Ga", "Ga", "Ga", "Ga", "P", "P", "P", "P", "P", "P", "Ga", "Ga", "Ga", "Ga", "Ga", "Ga", "As", "As", "As", "As", "As", "As", "Ga", "Ga", "Ga", "Ga", "Ga", "Ga", "P", "P", "P", "P", "P", "P", "Ga", "Ga", "Ga", "Ga", "Ga", "Ga", "As", "As", "As", "As", "As", "As", "Ga", "Ga", "Ga", "Ga", "Ga", "Ga", "P", "P", "P", "P", "P", "P", "Ga", "Ga", "Ga", "Ga", "Ga", "Ga", "As", "As", "As", "As", "As", "As", "Ga", "Ga", "Ga", "Ga", "Ga", "Ga", "P", "P", "P", "P", "P", "P", "Ga", "Ga", "Ga", "Ga", "Ga", "Ga", "Ga", "Pt", "Pt", "Pt", "Pt", "Pt", "Pt", "Pt", "Pt", "Sn", "Sn", "Sn", "Sn", "Sn", "Sn", "Sn", "Sn", "Pt", "Pt", "Pt", "Pt", "Pt", "Pt", "Pt", "Pt", "Sn", "Sn", "Sn", "Sn", "Sn", "Sn", "Sn", "Sn", "Pt", "Pt", "Pt", "Pt", "Pt", "Pt", "Pt", "Pt", "Sn", "Sn", "Sn", "Sn", "Sn", "Sn", "Sn", "Sn", "Pt", "Pt", "Pt", "Pt", "Pt", "Pt", "Pt", "Pt"], "cartesian_positions_angstrom": [[-6.008, 9.978, -15.205], [-0.088, 4.076, -15.251], [-8.862, 12.997, -15.133], [-3.136, 6.961, -15.033], [-0.483, 0.658, -13.999], [-3.547, 3.647, -13.887], [-6.453, 6.516, -13.864], [-9.448, 9.535, -13.887], [1.03, 5.027, -12.991], [-1.045, 3.136, -12.902], [-5.153, 11.023, -12.829], [-2.102, 8.062, -12.809], [-6.901, 8.926, -12.814], [-9.874, 11.978, -12.794], [-8.007, 13.978, -12.591], [-4.009, 6.019, -12.438], [1.306, 2.644, -12.135], [-4.485, 8.536, -11.974], [-1.335, 5.654, -11.916], [-7.532, 11.422, -11.844], [-4.002, 11.774, -10.765], [-11.304, 11.702, -10.748], [-3.992, 5.242, -9.907], [0.057, 2.11, -9.866], [-7.784, 13.468, -9.768], [-3.938, 9.614, -9.722], [-7.842, 9.976, -9.696], [-0.064, 6.599, -9.693], [-2.051, 5.908, -8.347], [-1.939, 2.047, -8.364], [-9.793, 13.775, -8.346], [-5.868, 5.769, -8.325], [-5.882, 9.801, -8.266], [-9.808, 9.844, -8.256], [-5.881, 11.785, -6.936], [-9.831, 11.823, -6.943], [-2.008, 7.81, -6.917], [-5.886, 7.79, -6.989], [1.967, 3.971, -7.022], [-1.936, 3.964, -6.968], [-7.861, 7.862, -5.61], [-7.861, 11.792, -5.61], [-3.93, 3.931, -5.61], [-3.93, 7.862, -5.61], [0.0, 0.0, -5.61], [0.0, 3.931, -5.61], [-7.861, 9.827, -4.171], [-7.861, 13.758, -4.171], [-3.93, 5.896, -4.171], [-3.93, 9.827, -4.171], [0.0, 1.965, -4.171], [0.0, 5.896, -4.171], [-5.896, 13.758, -2.731], [-9.826, 13.758, -2.731], [-1.965, 9.827, -2.731], [-5.896, 9.827, -2.731], [1.965, 5.896, -2.731], [-1.965, 5.896, -2.731], [-5.896, 11.792, -1.39], [-9.826, 11.792, -1.39], [-1.965, 7.862, -1.39], [-5.896, 7.862, -1.39], [1.965, 3.931, -1.39], [-1.965, 3.931, -1.39], [-7.861, 7.862, -0.048], [-7.861, 11.792, -0.048], [-3.93, 3.931, -0.048], [-3.93, 7.862, -0.048], [0.0, 0.0, -0.048], [0.0, 3.931, -0.048], [-7.861, 9.827, 1.39], [-7.861, 13.758, 1.39], [-3.93, 5.896, 1.39], [-3.93, 9.827, 1.39], [0.0, 1.965, 1.39], [0.0, 5.896, 1.39], [-5.896, 13.758, 2.83], [-9.826, 13.758, 2.83], [-1.965, 9.827, 2.83], [-5.896, 9.827, 2.83], [1.965, 5.896, 2.83], [-1.965, 5.896, 2.83], [-5.896, 11.792, 4.172], [-9.826, 11.792, 4.172], [-1.965, 7.862, 4.172], [-5.896, 7.862, 4.172], [1.965, 3.931, 4.172], [-1.965, 3.931, 4.172], [-7.861, 7.862, 5.513], [-7.861, 11.792, 5.513], [-3.93, 3.931, 5.513], [-3.93, 7.862, 5.513], [0.0, 0.0, 5.513], [0.0, 3.931, 5.513], [-7.872, 9.825, 6.916], [-7.865, 13.76, 6.907], [-3.863, 5.878, 6.987], [-3.919, 9.844, 6.932], [-0.038, 1.954, 6.976], [-0.021, 5.898, 6.999], [-5.905, 9.86, 8.329], [-9.82, 13.692, 8.34], [-9.838, 9.836, 8.349], [-5.872, 5.923, 8.359], [-2.004, 1.991, 8.461], [-1.918, 5.868, 8.553], [-6.039, 11.812, 9.664], [-5.838, 7.925, 9.676], [1.958, 3.84, 9.693], [-2.212, 7.946, 9.778], [-9.561, 11.768, 9.738], [-1.928, 3.834, 10.027], [-7.746, 15.328, 10.574], [-4.072, 4.48, 10.678], [-7.908, 8.022, 10.673], [-7.48, 11.616, 11.692], [-4.734, 8.477, 11.792], [1.326, 2.893, 11.853], [-1.604, 5.693, 12.161], [-2.233, 8.137, 12.313], [-10.047, 12.172, 12.351], [-1.136, 3.233, 12.425], [-4.065, 6.079, 12.636], [-8.027, 13.988, 12.649], [-5.01, 10.93, 12.714], [0.797, 5.248, 12.709], [-7.129, 9.222, 12.71], [-9.559, 9.615, 13.723], [-6.506, 6.608, 13.75], [-0.645, 0.814, 13.712], [-3.611, 3.695, 13.812], [-3.082, 7.232, 14.936], [-0.238, 4.13, 14.947], [-9.113, 12.961, 14.932], [-6.077, 10.09, 15.09], [-5.567, 7.623, 16.149], [-8.571, 10.56, 16.119], [0.278, 1.716, 16.124], [-2.652, 4.707, 16.142], [-3.607, 9.613, 16.154], [-6.616, 12.552, 16.125], [2.247, 3.683, 16.076], [-0.686, 6.644, 16.137], [-5.094, 5.167, 17.324], [-8.061, 8.125, 17.301], [-11.026, 11.067, 17.275], [-2.166, 2.216, 17.289], [-4.614, 8.613, 18.53], [-7.565, 11.547, 18.503], [1.28, 2.728, 18.485], [-1.676, 5.679, 18.523], [-7.074, 9.097, 19.683], [-10.021, 12.053, 19.641], [-1.188, 3.22, 19.655], [-4.134, 6.158, 19.698], [-5.115, 11.07, 19.681], [-8.056, 14.017, 19.644], [0.784, 5.176, 19.666], [-2.166, 8.122, 19.694], [-6.594, 6.644, 20.862], [-9.534, 9.603, 20.829], [-0.673, 0.763, 20.787], [-3.635, 3.7, 20.85], [-6.09, 10.076, 22.062], [-9.024, 13.024, 22.013], [-0.216, 4.204, 22.042], [-3.162, 7.138, 22.069], [-8.531, 10.591, 23.213], [0.325, 1.748, 23.169], [-2.701, 4.701, 23.247], [-5.607, 7.597, 23.244], [-6.593, 12.566, 23.21], [2.306, 3.696, 23.138], [-0.718, 6.646, 23.223], [-3.664, 9.576, 23.247]]}, "structure_relaxed_in_r2scan": {"lattice_angstrom": [[3.93, 3.931, 0.0], [-11.791, 11.792, 0.0], [1.842, 2.075, 39.474]], "species": ["Sn", "Sn", "Sn", "Sn", "Sn", "Sn", "Sn", "Sn", "Pt", "Pt", "Pt", "Pt", "Pt", "Pt", "Pt", "Pt", "Ga", "Ga", "Sn", "Ga", "Ga", "Ga", "As", "As", "As", "As", "As", "As", "Ga", "Ga", "Ga", "Ga", "Ga", "Ga", "P", "P", "P", "P", "P", "P", "Ga", "Ga", "Ga", "Ga", "Ga", "Ga", "As", "As", "As", "As", "As", "As", "Ga", "Ga", "Ga", "Ga", "Ga", "Ga", "P", "P", "P", "P", "P", "P", "Ga", "Ga", "Ga", "Ga", "Ga", "Ga", "As", "As", "As", "As", "As", "As", "Ga", "Ga", "Ga", "Ga", "Ga", "Ga", "P", "P", "P", "P", "P", "P", "Ga", "Ga", "Ga", "Ga", "Ga", "Ga", "As", "As", "As", "As", "As", "As", "Ga", "Ga", "Ga", "Ga", "Ga", "Ga", "P", "P", "P", "P", "P", "P", "Ga", "Ga", "Ga", "Ga", "Ga", "Ga", "Ga", "Pt", "Pt", "Pt", "Pt", "Pt", "Pt", "Pt", "Pt", "Sn", "Sn", "Sn", "Sn", "Sn", "Sn", "Sn", "Sn", "Pt", "Pt", "Pt", "Pt", "Pt", "Pt", "Pt", "Pt", "Sn", "Sn", "Sn", "Sn", "Sn", "Sn", "Sn", "Sn", "Pt", "Pt", "Pt", "Pt", "Pt", "Pt", "Pt", "Pt", "Sn", "Sn", "Sn", "Sn", "Sn", "Sn", "Sn", "Sn", "Pt", "Pt", "Pt", "Pt", "Pt", "Pt", "Pt", "Pt"], "cartesian_positions_angstrom": [[-5.996, 9.97, -15.204], [-0.058, 4.073, -15.26], [-8.828, 13.01, -15.112], [-3.148, 6.936, -15.031], [-0.467, 0.66, -13.978], [-3.553, 3.646, -13.876], [-6.45, 6.523, -13.848], [-9.432, 9.544, -13.86], [1.049, 5.012, -13.002], [-1.068, 3.166, -12.928], [-5.196, 11.041, -12.814], [-2.118, 8.065, -12.834], [-6.863, 8.906, -12.791], [-9.86, 11.963, -12.783], [-8.024, 13.99, -12.554], [-3.984, 5.982, -12.404], [1.294, 2.637, -12.162], [-4.473, 8.508, -11.978], [-1.319, 5.673, -11.929], [-7.534, 11.43, -11.808], [-3.996, 11.763, -10.781], [-11.31, 11.717, -10.742], [-3.971, 5.236, -9.874], [0.055, 2.115, -9.847], [-7.785, 13.478, -9.747], [-3.922, 9.605, -9.72], [-7.844, 9.968, -9.693], [-0.077, 6.612, -9.676], [-2.039, 5.9, -8.317], [-1.946, 2.043, -8.355], [-9.802, 13.779, -8.336], [-5.857, 5.781, -8.312], [-5.871, 9.803, -8.27], [-9.804, 9.845, -8.249], [-5.88, 11.781, -6.934], [-9.831, 11.826, -6.938], [-2.009, 7.82, -6.907], [-5.887, 7.796, -6.982], [1.965, 3.977, -7.009], [-1.938, 3.956, -6.951], [-7.861, 7.862, -5.61], [-7.861, 11.792, -5.61], [-3.93, 3.931, -5.61], [-3.93, 7.862, -5.61], [0.0, 0.0, -5.61], [0.0, 3.931, -5.61], [-7.861, 9.827, -4.171], [-7.861, 13.758, -4.171], [-3.93, 5.896, -4.171], [-3.93, 9.827, -4.171], [0.0, 1.965, -4.171], [0.0, 5.896, -4.171], [-5.896, 13.758, -2.731], [-9.826, 13.758, -2.731], [-1.965, 9.827, -2.731], [-5.896, 9.827, -2.731], [1.965, 5.896, -2.731], [-1.965, 5.896, -2.731], [-5.896, 11.792, -1.39], [-9.826, 11.792, -1.39], [-1.965, 7.862, -1.39], [-5.896, 7.862, -1.39], [1.965, 3.931, -1.39], [-1.965, 3.931, -1.39], [-7.861, 7.862, -0.048], [-7.861, 11.792, -0.048], [-3.93, 3.931, -0.048], [-3.93, 7.862, -0.048], [0.0, 0.0, -0.048], [0.0, 3.931, -0.048], [-7.861, 9.827, 1.39], [-7.861, 13.758, 1.39], [-3.93, 5.896, 1.39], [-3.93, 9.827, 1.39], [0.0, 1.965, 1.39], [0.0, 5.896, 1.39], [-5.896, 13.758, 2.83], [-9.826, 13.758, 2.83], [-1.965, 9.827, 2.83], [-5.896, 9.827, 2.83], [1.965, 5.896, 2.83], [-1.965, 5.896, 2.83], [-5.896, 11.792, 4.172], [-9.826, 11.792, 4.172], [-1.965, 7.862, 4.172], [-5.896, 7.862, 4.172], [1.965, 3.931, 4.172], [-1.965, 3.931, 4.172], [-7.861, 7.862, 5.513], [-7.861, 11.792, 5.513], [-3.93, 3.931, 5.513], [-3.93, 7.862, 5.513], [0.0, 0.0, 5.513], [0.0, 3.931, 5.513], [-7.868, 9.824, 6.922], [-7.864, 13.762, 6.911], [-3.873, 5.886, 6.97], [-3.926, 9.849, 6.932], [-0.035, 1.958, 6.976], [-0.017, 5.901, 6.991], [-5.905, 9.867, 8.347], [-9.818, 13.701, 8.348], [-9.836, 9.841, 8.354], [-5.875, 5.929, 8.349], [-2.0, 1.997, 8.457], [-1.932, 5.884, 8.527], [-6.037, 11.826, 9.682], [-5.829, 7.917, 9.674], [1.951, 3.854, 9.696], [-2.21, 7.957, 9.742], [-9.569, 11.768, 9.728], [-1.956, 3.878, 9.993], [-7.756, 15.337, 10.589], [-4.083, 4.493, 10.678], [-7.892, 8.018, 10.702], [-7.502, 11.615, 11.677], [-4.725, 8.442, 11.794], [1.318, 2.9, 11.878], [-1.609, 5.653, 12.164], [-2.204, 8.1, 12.285], [-10.072, 12.194, 12.346], [-1.134, 3.204, 12.472], [-4.055, 6.061, 12.658], [-8.014, 13.972, 12.655], [-4.968, 10.864, 12.7], [0.78, 5.246, 12.759], [-7.148, 9.268, 12.71], [-9.563, 9.592, 13.71], [-6.483, 6.607, 13.733], [-0.641, 0.805, 13.711], [-3.606, 3.699, 13.836], [-3.046, 7.245, 14.929], [-0.236, 4.124, 14.984], [-9.122, 12.94, 14.927], [-6.063, 10.086, 15.101], [-5.556, 7.615, 16.133], [-8.551, 10.544, 16.108], [0.289, 1.711, 16.134], [-2.653, 4.717, 16.152], [-3.604, 9.614, 16.143], [-6.61, 12.548, 16.12], [2.269, 3.667, 16.055], [-0.663, 6.634, 16.154], [-5.092, 5.168, 17.324], [-8.055, 8.117, 17.291], [-11.014, 11.05, 17.268], [-2.147, 2.209, 17.272], [-4.606, 8.61, 18.522], [-7.563, 11.542, 18.497], [1.283, 2.719, 18.488], [-1.677, 5.677, 18.53], [-7.066, 9.09, 19.671], [-10.011, 12.043, 19.634], [-1.192, 3.222, 19.657], [-4.13, 6.152, 19.702], [-5.115, 11.069, 19.664], [-8.052, 14.016, 19.637], [0.793, 5.165, 19.643], [-2.165, 8.113, 19.688], [-6.601, 6.635, 20.846], [-9.525, 9.597, 20.818], [-0.66, 0.765, 20.766], [-3.644, 3.69, 20.833], [-6.092, 10.083, 22.044], [-9.016, 13.021, 21.996], [-0.214, 4.204, 22.034], [-3.172, 7.139, 22.064], [-8.52, 10.586, 23.206], [0.331, 1.75, 23.155], [-2.71, 4.705, 23.24], [-5.612, 7.601, 23.233], [-6.595, 12.573, 23.205], [2.32, 3.693, 23.125], [-0.703, 6.634, 23.22], [-3.675, 9.587, 23.237]]}}, {"contact_face": "(10-11)", "contact_strains_percent": [0.1, -5.0], "area_angstrom2": 77.2, "formula": "As25Ga50P23Pt23Sn24", "electron_barrier_eV": 1.38, "hole_barrier_eV": 0.43, "interface_energy_J_per_m2": 0.83, "rough_electron_barriers_at_the_semiconductors_upper_and_lower_faces_from_the_field_in_its_middle_eV": [1.31, 1.45], "k_mesh": [4, 4, 1], "largest_force_eV_per_angstrom": 0.072, "relaxation_settled": true, "thickest_mixed_layer_angstrom": 0.1, "contact_atoms": 47, "contact_atoms_over_3.6_angstrom_from_the_semiconductors": 27, "structure_from_the_learned_potential": {"lattice_angstrom": [[-7.861, 3.931, 0.0], [-3.93, -7.861, 0.0], [-2.928, 2.269, 40.106]], "species": ["Pt", "Pt", "Pt", "Sn", "Sn", "Sn", "Sn", "Pt", "Pt", "Sn", "Pt", "Sn", "Pt", "P", "Pt", "P", "P", "Ga", "Ga", "Ga", "Ga", "Ga", "As", "As", "As", "As", "As", "Ga", "Ga", "Ga", "Ga", "Ga", "P", "P", "P", "P", "P", "Ga", "Ga", "Ga", "Ga", "Ga", "As", "As", "As", "As", "As", "Ga", "Ga", "Ga", "Ga", "Ga", "P", "P", "P", "P", "P", "Ga", "Ga", "Ga", "Ga", "Ga", "As", "As", "As", "As", "As", "Ga", "Ga", "Ga", "Ga", "Ga", "P", "P", "P", "P", "P", "Ga", "Ga", "Ga", "Ga", "Ga", "As", "As", "As", "As", "As", "Ga", "Ga", "Ga", "Ga", "Ga", "P", "P", "P", "P", "P", "Ga", "Ga", "Ga", "Ga", "Ga", "As", "As", "As", "As", "As", "Ga", "Ga", "Ga", "Ga", "Ga", "Pt", "Sn", "Sn", "Sn", "Pt", "Pt", "Sn", "Sn", "Sn", "Pt", "Pt", "Pt", "Sn", "Sn", "Sn", "Pt", "Pt", "Pt", "Sn", "Sn", "Sn", "Pt", "Pt", "Pt", "Sn", "Sn", "Sn", "Pt", "Pt", "Pt", "Sn", "Sn", "Sn"], "cartesian_positions_angstrom": [[-2.922, 1.314, -16.074], [-2.924, -5.301, -16.036], [-6.86, -0.217, -16.045], [-7.74, -4.263, -15.09], [-3.576, -2.983, -14.895], [-7.552, 2.049, -14.78], [-4.652, 0.014, -14.485], [-2.069, -0.756, -14.554], [-10.186, -3.465, -14.412], [-4.84, -6.158, -14.243], [-6.133, -2.281, -14.313], [-8.676, -1.184, -14.155], [-1.668, -2.968, -12.813], [-5.756, -3.99, -12.714], [-6.187, 0.894, -12.638], [-9.873, -4.6, -12.415], [-2.025, -0.664, -12.204], [-3.662, -3.753, -11.421], [-7.791, -4.08, -11.282], [-4.199, 0.03, -11.232], [-7.972, 0.105, -11.064], [-7.848, 3.83, -11.05], [-3.88, -5.807, -9.912], [-7.868, -2.023, -9.876], [-4.002, -1.959, -9.759], [-3.886, 1.928, -9.709], [-7.861, 1.954, -9.503], [-9.83, -1.978, -8.39], [-5.816, -5.879, -8.359], [-5.939, -1.998, -8.335], [-2.057, -1.941, -8.247], [-5.831, 1.964, -8.216], [-9.818, -3.9, -6.95], [-1.98, -3.957, -6.97], [-5.898, -3.941, -6.962], [-5.892, -0.037, -6.945], [-1.961, 0.039, -6.948], [-7.861, -3.931, -5.61], [-7.861, 0.0, -5.61], [-3.93, -3.931, -5.61], [-3.93, 0.0, -5.61], [0.0, 0.0, -5.61], [-7.861, -1.965, -4.171], [-7.861, 1.965, -4.171], [-3.93, -1.965, -4.171], [-3.93, 1.965, -4.171], [-3.93, -5.896, -4.171], [-9.826, -1.965, -2.731], [-1.965, -1.965, -2.731], [-5.896, -1.965, -2.731], [-5.896, 1.965, -2.731], [-5.896, -5.896, -2.731], [-9.826, -3.931, -1.39], [-1.965, -3.931, -1.39], [-5.896, -3.931, -1.39], [-5.896, 0.0, -1.39], [-1.965, 0.0, -1.39], [-7.861, -3.931, -0.048], [-7.861, 0.0, -0.048], [-3.93, -3.931, -0.048], [-3.93, 0.0, -0.048], [0.0, 0.0, -0.048], [-7.861, -1.965, 1.39], [-7.861, 1.965, 1.39], [-3.93, -1.965, 1.39], [-3.93, 1.965, 1.39], [-3.93, -5.896, 1.39], [-9.826, -1.965, 2.83], [-1.965, -1.965, 2.83], [-5.896, -1.965, 2.83], [-5.896, 1.965, 2.83], [-5.896, -5.896, 2.83], [-9.826, -3.931, 4.172], [-1.965, -3.931, 4.172], [-5.896, -3.931, 4.172], [-5.896, 0.0, 4.172], [-1.965, 0.0, 4.172], [-7.861, -3.931, 5.513], [-7.861, 0.0, 5.513], [-3.93, -3.931, 5.513], [-3.93, 0.0, 5.513], [0.0, 0.0, 5.513], [-7.866, -1.96, 6.952], [-7.855, 1.961, 6.954], [-3.928, -1.969, 6.942], [-3.933, 1.964, 6.95], [-3.933, -5.895, 6.952], [-5.892, -1.949, 8.377], [-1.966, -1.99, 8.382], [-5.9, -5.892, 8.39], [-9.832, -1.949, 8.396], [-5.89, 1.956, 8.401], [-9.841, -3.925, 9.707], [-2.039, -0.027, 9.706], [-5.861, -3.902, 9.707], [-5.89, -0.014, 9.773], [-9.782, 0.007, 9.78], [-0.073, -0.048, 10.981], [-7.838, -3.891, 11.008], [-3.902, -3.857, 11.092], [-3.947, -0.023, 11.161], [-7.816, -0.014, 11.186], [-3.943, -5.928, 12.359], [-7.905, -5.818, 12.466], [-7.797, 2.027, 12.559], [-7.817, -2.04, 12.602], [-3.96, -1.967, 12.712], [-5.878, -5.583, 13.759], [-9.91, -2.638, 13.726], [-5.83, 2.739, 13.933], [-1.875, -2.141, 13.996], [-5.93, -2.363, 14.248], [-5.477, -4.301, 15.888], [-6.76, -0.287, 15.923], [-2.871, -5.38, 15.955], [-2.863, 0.999, 15.992], [-9.317, 0.859, 16.188], [-5.456, 2.06, 16.265], [-7.865, 3.01, 16.663], [-7.927, -3.64, 16.688], [-3.924, -2.313, 16.752], [-4.683, -6.459, 17.669], [-8.602, -1.297, 17.733], [-4.669, -0.011, 17.796], [-9.322, 0.904, 19.097], [-5.403, 2.207, 19.125], [-5.428, -4.329, 19.066], [-7.92, -3.352, 19.421], [-3.982, -2.032, 19.452], [-7.925, 3.228, 19.384], [-10.435, -2.356, 19.497], [-6.5, -1.066, 19.55], [-2.551, 0.256, 19.571], [-7.214, 1.117, 20.902], [-7.224, -5.465, 20.941], [-3.315, -4.134, 20.89], [-7.946, -3.251, 22.244], [-4.028, -1.97, 22.282], [-7.962, 3.27, 22.246], [-6.516, -0.981, 22.413], [-2.575, 0.292, 22.496], [-10.477, -2.306, 22.322], [-9.03, -0.04, 22.648], [-5.087, 1.316, 22.731], [-5.137, -5.232, 22.726]]}, "structure_relaxed_in_r2scan": {"lattice_angstrom": [[-7.861, 3.931, 0.0], [-3.93, -7.861, 0.0], [-2.927, 2.249, 40.084]], "species": ["Pt", "Pt", "Pt", "Sn", "Sn", "Sn", "Sn", "Pt", "Pt", "Sn", "Pt", "Sn", "Pt", "P", "Pt", "P", "P", "Ga", "Ga", "Ga", "Ga", "Ga", "As", "As", "As", "As", "As", "Ga", "Ga", "Ga", "Ga", "Ga", "P", "P", "P", "P", "P", "Ga", "Ga", "Ga", "Ga", "Ga", "As", "As", "As", "As", "As", "Ga", "Ga", "Ga", "Ga", "Ga", "P", "P", "P", "P", "P", "Ga", "Ga", "Ga", "Ga", "Ga", "As", "As", "As", "As", "As", "Ga", "Ga", "Ga", "Ga", "Ga", "P", "P", "P", "P", "P", "Ga", "Ga", "Ga", "Ga", "Ga", "As", "As", "As", "As", "As", "Ga", "Ga", "Ga", "Ga", "Ga", "P", "P", "P", "P", "P", "Ga", "Ga", "Ga", "Ga", "Ga", "As", "As", "As", "As", "As", "Ga", "Ga", "Ga", "Ga", "Ga", "Pt", "Sn", "Sn", "Sn", "Pt", "Pt", "Sn", "Sn", "Sn", "Pt", "Pt", "Pt", "Sn", "Sn", "Sn", "Pt", "Pt", "Pt", "Sn", "Sn", "Sn", "Pt", "Pt", "Pt", "Sn", "Sn", "Sn", "Pt", "Pt", "Pt", "Sn", "Sn", "Sn"], "cartesian_positions_angstrom": [[-2.927, 1.314, -16.062], [-2.894, -5.258, -16.001], [-6.85, -0.209, -16.043], [-7.74, -4.286, -15.066], [-3.56, -2.943, -14.913], [-7.56, 2.035, -14.764], [-4.655, 0.023, -14.468], [-2.051, -0.731, -14.53], [-10.174, -3.475, -14.416], [-4.822, -6.14, -14.241], [-6.114, -2.305, -14.324], [-8.64, -1.193, -14.131], [-1.729, -2.996, -12.813], [-5.762, -4.003, -12.713], [-6.144, 0.946, -12.607], [-9.896, -4.575, -12.394], [-2.023, -0.704, -12.19], [-3.674, -3.752, -11.383], [-7.79, -4.082, -11.272], [-4.163, 0.024, -11.231], [-7.998, 0.119, -11.088], [-7.864, 3.812, -11.039], [-3.892, -5.816, -9.9], [-7.87, -2.01, -9.884], [-4.016, -1.955, -9.736], [-3.885, 1.927, -9.703], [-7.859, 1.95, -9.487], [-9.832, -1.979, -8.382], [-5.818, -5.883, -8.341], [-5.955, -1.996, -8.318], [-2.055, -1.95, -8.239], [-5.832, 1.959, -8.209], [-9.814, -3.902, -6.95], [-1.979, -3.961, -6.968], [-5.902, -3.942, -6.957], [-5.893, -0.037, -6.938], [-1.962, 0.033, -6.946], [-7.861, -3.931, -5.61], [-7.861, 0.0, -5.61], [-3.93, -3.931, -5.61], [-3.93, 0.0, -5.61], [0.0, 0.0, -5.61], [-7.861, -1.965, -4.171], [-7.861, 1.965, -4.171], [-3.93, -1.965, -4.171], [-3.93, 1.965, -4.171], [-3.93, -5.896, -4.171], [-9.826, -1.965, -2.731], [-1.965, -1.965, -2.731], [-5.896, -1.965, -2.731], [-5.896, 1.965, -2.731], [-5.896, -5.896, -2.731], [-9.826, -3.931, -1.39], [-1.965, -3.931, -1.39], [-5.896, -3.931, -1.39], [-5.896, 0.0, -1.39], [-1.965, 0.0, -1.39], [-7.861, -3.931, -0.048], [-7.861, 0.0, -0.048], [-3.93, -3.931, -0.048], [-3.93, 0.0, -0.048], [0.0, 0.0, -0.048], [-7.861, -1.965, 1.39], [-7.861, 1.965, 1.39], [-3.93, -1.965, 1.39], [-3.93, 1.965, 1.39], [-3.93, -5.896, 1.39], [-9.826, -1.965, 2.83], [-1.965, -1.965, 2.83], [-5.896, -1.965, 2.83], [-5.896, 1.965, 2.83], [-5.896, -5.896, 2.83], [-9.826, -3.931, 4.172], [-1.965, -3.931, 4.172], [-5.896, -3.931, 4.172], [-5.896, 0.0, 4.172], [-1.965, 0.0, 4.172], [-7.861, -3.931, 5.513], [-7.861, 0.0, 5.513], [-3.93, -3.931, 5.513], [-3.93, 0.0, 5.513], [0.0, 0.0, 5.513], [-7.869, -1.958, 6.955], [-7.856, 1.963, 6.957], [-3.931, -1.969, 6.946], [-3.933, 1.967, 6.953], [-3.937, -5.893, 6.956], [-5.897, -1.944, 8.38], [-1.968, -1.986, 8.384], [-5.904, -5.888, 8.396], [-9.837, -1.947, 8.398], [-5.889, 1.96, 8.403], [-9.845, -3.919, 9.709], [-2.039, -0.024, 9.71], [-5.872, -3.897, 9.713], [-5.89, -0.006, 9.768], [-9.787, 0.013, 9.779], [-0.075, -0.043, 10.979], [-7.85, -3.895, 11.009], [-3.913, -3.862, 11.08], [-3.949, -0.021, 11.152], [-7.816, -0.013, 11.167], [-3.956, -5.919, 12.36], [-7.91, -5.827, 12.467], [-7.797, 2.02, 12.548], [-7.821, -2.022, 12.604], [-3.969, -1.97, 12.697], [-5.886, -5.555, 13.753], [-9.906, -2.645, 13.708], [-5.847, 2.734, 13.94], [-1.884, -2.185, 13.97], [-5.929, -2.373, 14.24], [-5.49, -4.305, 15.884], [-6.766, -0.272, 15.913], [-2.862, -5.391, 15.953], [-2.838, 0.979, 15.988], [-9.321, 0.848, 16.172], [-5.456, 2.066, 16.293], [-7.871, 3.0, 16.654], [-7.931, -3.657, 16.704], [-3.92, -2.341, 16.754], [-4.661, -6.46, 17.665], [-8.599, -1.303, 17.723], [-4.644, -0.019, 17.759], [-9.326, 0.885, 19.103], [-5.394, 2.192, 19.128], [-5.436, -4.34, 19.042], [-7.906, -3.355, 19.438], [-3.98, -2.032, 19.47], [-7.926, 3.206, 19.38], [-10.423, -2.378, 19.498], [-6.497, -1.06, 19.538], [-2.542, 0.256, 19.546], [-7.21, 1.125, 20.907], [-7.211, -5.472, 20.928], [-3.327, -4.154, 20.875], [-7.944, -3.266, 22.244], [-4.019, -1.969, 22.273], [-7.964, 3.281, 22.24], [-6.522, -0.993, 22.381], [-2.577, 0.314, 22.495], [-10.46, -2.298, 22.326], [-9.028, -0.046, 22.633], [-5.086, 1.309, 22.727], [-5.126, -5.222, 22.716]]}}], "notes_on_the_results": {"notes": ["the search could add or remove atoms at the chemical potentials given, as if from a reservoir, and the interface energy includes what that gained; had the two crystals been their only source, with pure elements left over or the alloy's proportions shifted, the same cells would give 1.23 J/m², or less if those elements reacted in turn", "along (001) this ordered alloy is a stack of pure planes, and the search tried only three of each face's four endings, so which parent compound's layer meets the contact, and a surplus of up to a plane, may come from that limit or from only a slight preference"]}, "run_times": ["structure search with the learned potential PET-MAD, 2 runs (145 to 175 atoms): 500 to 694 s each on 16 vCPUs (Intel Xeon).", "r²SCAN relaxation in our DFT code, 2 runs (145 to 175 atoms): 208 to 244 s each on 16 vCPUs (AMD EPYC, Intel Xeon).", "r²SCAN single point in our DFT code (175 atoms): 550 s on 60 vCPUs (AMD EPYC).", "r²SCAN single point in our DFT code (145 atoms): 289 s on 60 vCPUs (Intel Xeon)."]}